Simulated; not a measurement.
{"formula": "HfRh", "space_group": "Pm-3m", "property": "relaxed structure and ground state", "method": {"name": "r²SCAN0", "program": "dft", "in_general": "The crystal is relaxed with density functional theory in a plane-wave PAW code, using r²SCAN0, a hybrid of r²SCAN with a quarter of exact exchange, with spin. DFT starts from a learned potential's guess (PET-MAD or PET-OMat) where that lies near the starting structure, and from the starting structure too where the guess goes far. A few collinear magnetic orders are tried wherever a moment survives, and the relaxation keeps the starting symmetry unless such an order lowers it. All this is at 0 K, for perfectly ordered crystals, without zero-point energy, spin–orbit coupling, a Hubbard U or long-range dispersion forces. Here r²SCAN relaxes each crystal first and searches its magnetic orders. r²SCAN0 then relaxes it again on a coarser k-mesh, and its energy is corrected to the usual mesh by the change that r²SCAN shows between the two. In HSE06, where we tested it, that leaves an error of about 2 meV per atom in an insulator, and up to 20 in a metal. Where both functionals give a crystal no moments and a gap of over 0.15 eV, and r²SCAN shows that the coarser mesh displaces its structure, that is corrected in the same way.", "caveats": ["In a magnetic alloy or element, r²SCAN0 has several states of the d orbitals, and one of lower symmetry may lie below this one. In our tests in HSE06 one did in four of eight such metals, by 0.04 to 0.21 eV per atom."]}, "notes": ["r²SCAN0 began from r²SCAN's result, and ran on a coarser k-mesh. Its energy is corrected to the usual mesh by the change that r²SCAN shows between the two, which in a metal leaves it uncertain by 5 to 20 meV per atom."], "caution": "Some of these results are doubtful; see the notes after them.", "values": {"volume_Å3_per_atom": 17.41, "density_g_per_cm3": 13.42, "formation_energy_eV_per_atom": -1.081, "band_gap_eV": 0.0, "magnetic_order": "ferromagnetic", "net_spin_moment_μB_per_formula_unit": 0.83, "largest_atomic_spin_moment_μB": 0.91}, "structure": {"cell": {"a": 3.266}, "sites": [["Hf", "1a", 0, 0, 0], ["Rh", "1b", 0.5, 0.5, 0.5]], "relaxed_in": "r²SCAN0", "starting_structure": "a measured one from the Crystallography Open Database", "before_relaxation": {"space_group": "Pm-3m", "cell": {"a": 3.227}, "sites": [["Hf", "1a", 0, 0, 0], ["Rh", "1b", 0.5, 0.5, 0.5]]}}, "measured": ["Measured at an unlisted temperature: a = 3.227 Å (Zeitschrift für Metallkunde 55, 704, 1964; COD 1522742). The relaxed volume is 3.7% larger."], "notes_on_the_results": {"notes": ["Relaxed HfRh: space group Pm-3m, 2 atoms in the primitive cell, 17.41 Å³ per atom, 13.42 g/cm³", "Neighbours: Hf has 8 Rh at 2.83 Å and 6 Hf at 3.27 Å. Rh has 8 Hf at 2.83 Å and 6 Rh at 3.27 Å.", "Formation energy: −1.081 eV per atom, from hcp Hf (space group P6_3/mmc) and fcc Rh (space group Fm-3m).", "Magnetism: ferromagnetic, with a net moment of 0.83 μB per formula unit (μ₀M = 0.279 T). The moments within atomic spheres, whose radii are about 0.4 of each atom's shortest bond and so grow with it, are Rh 0.91 μB. r²SCAN gives smaller moments or none. These came from a start with parallel high spins in r²SCAN0, which ended 42 meV per atom below its run from r²SCAN's state, before any atom moved. Opposed spins of that size weren't tried, so they may lie lower.", "A second start, with a U on the open shells, didn't converge in at least one of the states that were compared. So a lower state may have been missed, which can lie 0.2 eV per atom below this one. In a magnetic alloy or element, r²SCAN0 has several states of the d orbitals, and one of lower symmetry may lie below this one. In our tests in HSE06 one did in four of eight such metals, by 0.04 to 0.21 eV per atom.", "r²SCAN had relaxed the crystal to 17.22 Å³ per atom.", "Band gap (r²SCAN0): none, so it is a metal."]}, "run_times": {"this_calculation": ["r²SCAN single point, 13 runs: from 1 s (2 atoms, 1,458 k-points, light settings) to 24 s (4 atoms, 1,024 k-points, spin-polarised, light settings) on 4 vCPUs (AMD EPYC), summing to 1.7 min.", "r²SCAN relaxation, 2 runs (2 atoms): 6 s (2,916 k-points, 5 steps) and 10 s (6,912 k-points, 4 steps) on 4 vCPUs (AMD EPYC).", "r²SCAN0 single point, 2 runs (2 atoms, 1,372 k-points): 55 s and 3.6 min (spin-polarised) on 16 vCPUs (AMD EPYC).", "r²SCAN0 single point, with its SCF unconverged, 2 runs (2 atoms, 1,372 k-points, spin-polarised): 14 to 35 s each on 16 vCPUs (AMD EPYC).", "r²SCAN0 relaxation (2 atoms, 1,372 k-points, spin-polarised, 5 steps): 6.8 min on 16 vCPUs (AMD EPYC).", "Together these used 3.4 vCPU-hours."]}}